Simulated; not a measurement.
{"formula": "BiTaO4", "space_group": "P-1", "property": "surface energy and band edges", "of": {"face": "(0 1 -1)", "termination": "O, with O at 0.21 Å and TaO at 0.62 Å beneath it as cut"}, "method": {"name": "r²SCAN on a slab, with HSE06 for the band edges that are marked so", "program": "dft", "known_error": "In our tests on ten faces, ionisation energies were on average 0.4 eV off in HSE06 and 0.8 in r²SCAN, and up to 1.1 and 1.7 too low (MgO), and seven faces' affinities 0.3 and 0.4 eV off on average, and up to 0.9 and 1.2; the surface energy is untested."}, "notes": ["The band edges are the crystal's own, and leave out the face's states in the gap.", "The cut breaks 7.4 Ta–O (2.04 to 2.07 Å) and 3.7 Bi–O (2.26 Å) bonds per nm², besides 3.7 Bi–O (2.84 Å) contacts, for the two new faces together.", "The slab is bare and stoichiometric. A learned potential (PET-OMat) chose its cut and starting positions, from which r²SCAN relaxed it, with its middle held. A reconstruction may have been missed.", "The remaining notes are on the crystal's structure and ground state.", "A real form can lie above another if it is made at high pressure or temperature. DFT can also misrank two forms, as r²SCAN puts rutile above anatase, and hcp Co above bcc.", "With spin–orbit coupling a gap in r²SCAN is usually too narrow, so it needn't be nearer the real one than the gap without."], "caution": "Some of these results are doubtful; see the notes after them.", "values": {"surface_energy_J_per_m2": 1.12, "ionisation_energy_eV": 8.08, "electron_affinity_eV": 4.68, "ionisation_energy_hse06_eV": 8.63, "electron_affinity_hse06_eV": 4.43, "gap_at_face_eV": 3.25, "filled_surface_states_above_valence_top_eV": 0.15, "tensile_surface_stress_averaged_over_directions_N_per_m": -0.5, "outer_atoms_move_out_from_slab_middle_A": {"O": 0.54}}, "structure": {"cell": {"a": 5.59, "b": 7.694, "c": 7.805, "alpha": 102.68, "beta": 90.16, "gamma": 93.5}, "sites": [["Bi", "2i", 0.2136, 0.1664, 0.384], ["Bi", "2i", 0.2678, 0.1187, 0.8789], ["Ta", "2i", 0.2585, 0.675, 0.3097], ["Ta", "2i", 0.2752, 0.6568, 0.8083], ["O", "2i", 0.0449, 0.8479, 0.8551], ["O", "2i", 0.0629, 0.8928, 0.3271], ["O", "2i", 0.0575, 0.4556, 0.781], ["O", "2i", 0.2075, 0.6705, 0.5493], ["O", "2i", 0.3408, 0.6838, 0.0531], ["O", "2i", 0.4253, 0.4522, 0.2705], ["O", "2i", 0.4559, 0.1662, 0.6359], ["O", "2i", 0.4893, 0.1058, 0.1783]], "relaxed_in": "r²SCAN", "starting_structure": "a calculated one from the Materials Project", "slab": {"atoms": 72, "thickness_A": 18.1, "surface_cell": {"a": 5.59, "b": 9.68, "gamma": 87.1}}}, "ground_state": {"method": "r²SCAN", "program": "dft", "energy_above_hull_meV_per_atom": 9, "magnetic_order": "none"}, "notes_on_the_results": {"notes": ["Relaxing moves O atoms by up to 1.2 Å, so the values are of a face that has rearranged, and may no longer end as it was cut.", "The values leave out spin–orbit coupling, which takes the crystal's gap from 3.39 to 3.05 eV, and can move both band edges.", "Another cut of this face gives 1.07 J/m².", "The remaining notes are on the crystal's structure and ground state.", "The crystal lies 9 meV per atom above another structure of this formula, a measured one (COD 1532721) in space group Pnna.", "Without spin–orbit coupling, a wide gap in r²SCAN of an oxide of Bi is typically within about 10% of the measured edge of absorption."]}, "run_times": {"this_property": ["The learned potential PET-OMat, first guess at the structure, which DFT may not use (24 atoms): 10 s on 4 vCPUs (Intel Xeon).", "The learned potential PET-OMat, screening and relaxations of candidate slabs, 4 runs: from 4.1 min (at most 128 atoms, 1 face) to 13 min (at most 128 atoms, 15 faces) on 16 vCPUs (AMD EPYC), summing to 26 min.", "r²SCAN relaxation in a fixed cell, 9 runs (cell with vacuum): from 24 s (48 atoms, 9 k-points, 7 steps) to 71 s (72 atoms, 6 k-points, 13 steps) on 16 vCPUs, summing to 6.2 min.", "r²SCAN single point, 14 runs: from 7 s (24 atoms, 48 k-points) to 35 s (72 atoms, 12 k-points, cell with vacuum) on 16 vCPUs, summing to 4.3 min.", "r²SCAN single point, 2 runs: 27 s (24 atoms, 48 k-points) and 33 s (48 atoms, 12 k-points, cell with vacuum) on 4 vCPUs.", "r²SCAN single point with band energies, 4 runs (72 atoms, 12 k-points, cell with vacuum): from 49 s to 65 s (both of those: bands at 29 k-points) on 16 vCPUs (AMD EPYC), summing to 3.7 min.", "r²SCAN single point with band energies, 2 runs (24 atoms, bands at 1 k-point): 12 s (18 k-points) and 13 s (24 k-points) on 4 vCPUs (AMD EPYC).", "HSE06 single point with band energies (24 atoms, 18 k-points, bands at 4 k-points): 16 s on 16 vCPUs (AMD EPYC 9R05).", "HSE06 single point, 4 runs (48 atoms, 6 k-points, cell with vacuum): 12 to 23 min each on 16 vCPUs (AMD EPYC), summing to 66 min.", "Together these used 29 vCPU-hours.", "These runs were for 5 cuts of its faces together."]}}